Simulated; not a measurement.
{"formula": "Ni3Cu", "space_group": "R-3m", "property": "magnetic ground state among collinear orders", "method": {"name": "r²SCAN", "program": "dft", "known_error": "On metals of V to Ni other than oxides and halides in our tests, it told rightly whether a magnet has a net moment or is an antiferromagnet in 82 of 96, made strong magnets' net moments 14% too large on average, and gave moments to 13 of 22 that have no magnetic order. Its competing phases and elements may have used one too. Put on one zero, their energies agreed within 0.13 meV per atom in nine of ten, but about one magnetic run in fifty ended in another state."}, "notes": ["The moments are spins alone, and a site's is that within a sphere whose radius is about 0.4 of its atom's shortest bond.", "A label such as Ni1 counts that element's sites, in the structure's order.", "Moments that are too large can reverse the polarisation's sign, as they do in iron.", "In our tests r²SCAN made most magnetic metals' net moments too large, a few by over half. A weak moment can be several times too large, and even a large one may not be real."], "caution": "Some of these results are doubtful; see the notes after them.", "values": {"magnetic_order": "ferromagnetic", "kind_of_order_is_decided_in_this_method": false, "net_moment_μB_per_formula_unit": 2.03, "magnetisation_T": 0.55, "site_moments_μB": {"Ni1": 0.83, "Ni2": 0.7}, "spin_polarisation_at_fermi_level_percent": -70, "list_of_orders": [{"order": "spins opposed in none of the Ni1–Ni2 pairs at 2.45 Å and all of the Ni2–Ni2 pairs at 4.37 Å", "energy_meV_per_magnetic_atom": -0.5}, {"order": "parallel spins", "energy_meV_per_magnetic_atom": 0}, {"order": "spins opposed in 1/6 of the Ni1–Ni2 pairs at 2.45 Å and 1/3 of the Ni2–Ni2 pairs at 4.37 Å", "energy_meV_per_magnetic_atom": 51}, {"order": "spins opposed in all of the Ni1–Ni2 pairs at 2.45 Å and none of the Ni2–Ni2 pairs at 4.37 Å (0.5 μB on Ni)", "energy_meV_per_magnetic_atom": 62}]}, "structure": {"cell": {"a": 2.472, "c": 24.301}, "sites": [["Ni", "3a", 0, 0, 0], ["Ni", "6c", 0, 0, 0.2516], ["Cu", "3b", 0, 0, 0.5]], "relaxed_in": "r²SCAN", "starting_structure": "a calculated one from the Alexandria database"}, "ground_state": {"method": "r²SCAN", "program": "dft", "energy_above_hull_meV_per_atom": 26}, "notes_on_the_results": {"notes": ["By their coarse meshes of k-points, the list's energies can be several meV off.", "The polarisation is averaged over about 0.1 eV, and is negative since it favours the minority spin.", "The magnetic order is undecided, since the lowest states are too close to rank with confidence. One of them has opposed spins and no net moment, and the values are for another.", "This is the lowest state found from 12 collinear starts. The list's distances and energies, per Ni, are from rougher runs with fewer k-points, on the structure relaxed from parallel spins. With the full k-points, and relaxed only where that promised a gain, the best other state lies 0.2 meV per Ni higher. The list leaves out further states, from +67 up."]}}